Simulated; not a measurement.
{"formula": "NpPt3", "space_group": "P6_3/mmc", "property": "electric field gradients and quadrupole couplings", "method": {"name": "r²SCAN", "program": "dft", "known_error": "These runs use the DFT code's usual PAW data, as the ground state did."}, "notes": ["The gradients are for atoms at rest. Vzz is the tensor's principal value of largest size. A site's number counts its element's sites in the structure's order.", "Spin–orbit coupling is left out, which can move the gradients at and beside Np and Pt. In our tests it moved some heavy elements' by next to nothing, and Bi's in Bi₂Se₃ by over half.", "The gradients are those of the magnetic state, whose order, uneven filling of the orbitals or slight distortion can give a site a gradient or an asymmetry that the structure's symmetry forbids. Where it makes a site's atoms differ, the largest is given.", "The remaining notes are on the crystal's structure and ground state.", "A partly filled 5f shell has several states in r²SCAN, and a calculation can end in one that is up to 0.1 eV per atom above the lowest, with another gap and another ranking of the magnetic orders. In our tests, r²SCAN's volumes for metals with moments on uranium, plutonium or americium ran from 6% too small to 15% too large.", "The ground state's moments on neptunium are the spins alone, without the orbital moments that spin–orbit coupling brings. The real moments on neptunium, and their order, may be quite different, and in many such metals they vanish.", "DFT can miss strong correlation in the 5f bands of neptunium, so the real states at the Fermi level may be quite different.", "r²SCAN can give a metal moments that are too large, or that the real one lacks, and can choose the wrong order."], "caution": "The crystal's structure or ground state is in some doubt; see the notes after the results.", "structure": {"cell": {"a": 5.857, "c": 9.594}, "sites": [["Np", "2a", 0, 0, 0], ["Np", "2c", "1/3", "2/3", 0.25], ["Pt", "6g", 0.5, 0, 0], ["Pt", "6h", 0.827, 0.654, 0.25]], "relaxed_in": "r²SCAN", "starting_structure": "a calculated one from the Materials Project"}, "values": {"sites": {"Np1": {"Vzz_1e21_V_per_m2": null}, "Np2": {"Vzz_1e21_V_per_m2": null}, "Pt1": {"Vzz_1e21_V_per_m2": -16.6, "asymmetry": 0.24, "Vzz_axis": "at 45° to its shortest bond (to Pt)"}, "Pt2": {"Vzz_1e21_V_per_m2": 9.65, "asymmetry": 0.11, "Vzz_axis": "at right angles to c (towards a neighbouring Np)"}}}, "ground_state": {"method": "r²SCAN", "program": "dft", "energy_above_hull_meV_per_atom": 0, "magnetic_order": "ferrimagnetic", "kind_of_order_is_decided_in_this_method": false}, "notes_on_the_results": {"notes": ["In 10²¹ V/m², Vzz comes out as −12.6 (asymmetry 0.00) at Np1 and −6.23 (asymmetry 0.00) at Np2. That isn't given as a value, since the f shell may be partly filled, and this calculation can't be relied on for which of its orbitals are filled.", "By Löwdin's projections in the DFT code, Pt1's d orbitals hold 8.95 electrons, and dxy + dx²−y² − (dxz + dyz)/2 − dz² is −0.05, with z along the axis of Vzz; Pt2's d orbitals hold 8.93 electrons, and dxy + dx²−y² − (dxz + dyz)/2 − dz² is 0.00, with z along the axis of Vzz. These counts move charge from anions to cations, so they compare only between sites with like neighbours, and to about 0.03 electron. A positive imbalance makes Vzz more positive, but uneven p orbitals, which aren't counted, often outweigh it.", "The gradient at Pt1 and Pt2 is what is left of large parts that cancel.", "We haven't compared a gradient at Pt1 and Pt2 with measurement, so the known error doesn't cover it.", "The remaining notes are on the crystal's structure and ground state.", "The magnetic order is undecided, since the states that were compared may fill their orbitals differently."]}, "run_times": {"this_property": ["r²SCAN single point with electric field gradients (16 atoms, 847 k-points, spin-polarised): 83 s on 16 vCPUs (Intel Xeon).", "r²SCAN single point with electric field gradients on a coarser k-mesh as a check (16 atoms, 486 k-points, spin-polarised): 3.8 min on 4 vCPUs (Intel Xeon).", "r²SCAN single point (16 atoms, 600 k-points, spin-polarised): 13 min on 16 vCPUs (AMD EPYC).", "Together these used 4.2 vCPU-hours."]}}